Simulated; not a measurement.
{"material": "amorphous Si₉₄Ca₆ oxide", "nominal_atomic_percent": {"Ca": 2.04, "O": 65.99, "Si": 31.97}, "how_its_cells_were_made": "The learned potential PET-MAD-S 1.6 cooled 6 melts of about 100 atoms (starting temperature 4300 to 4500 K) at 95 to 99 K/ps, with its pressure corrected to DFT's, to 45% of their starting temperature, and then to 300 K in a few ps. VASP, in r²SCAN+rVV10 without spin, then relaxed each glass's atoms and volume at 0 K. Springs kept the hot anions from pairing. So fast a quench leaves more disorder than a real glass has, and the composition may really crystallise or unmix.", "cell": "Number 1 of 6. One cell's values scatter about the glass's.", "atoms_in_the_cell": {"Ca": 2, "O": 66, "Si": 32}, "structure": {"method": "A learned potential's quench, last relaxed in r²SCAN+rVV10 by our DFT code.", "cubic_cell_side_angstrom": 11.359, "positions_angstrom": {"Ca": [[2.92, 3.74, 6.63], [0.95, 7.48, 2.88]], "O": [[6.91, 4.08, 1.06], [0.58, 4.68, 9.6], [5.85, 4.27, 4.35], [3.18, 5.23, 5.1], [3.09, 0.56, 5.57], [1.87, 5.57, 1.56], [4.03, 7.45, 6.38], [10.87, 7.29, 6.85], [1.07, 9.55, 2.38], [4.95, 11.09, 11.33], [7.29, 11.03, 5.4], [7.14, 9.67, 0.59], [3.71, 4.49, 11.36], [2.31, 6.48, 10.4], [2.12, 3.04, 2.18], [1.99, 2.68, 10.54], [7.64, 8.13, 9.87], [1.76, 7.45, 5.36], [3.92, 7.39, 3.67], [0.12, 3.77, 0.74], [5.69, 7.13, 8.39], [0.74, 0.32, 6.75], [4.62, 2.28, 10.11], [0.51, 4.54, 3.49], [10.66, 9.64, 5.76], [8.31, 6.19, 0.71], [8.77, 1.85, 5.79], [10.44, 7.28, 4.31], [3.08, 4.41, 8.89], [10.38, 3.95, 5.6], [1.73, 6.38, 7.81], [8.4, 3.28, 10.4], [8.51, 8.01, 5.42], [5.98, 6.46, 2.07], [11.06, 0.48, 1.88], [7.65, 10.42, 7.9], [6.1, 8.96, 6.47], [9.45, 3.48, 7.93], [1.23, 9.11, 7.44], [10.79, 2.36, 9.94], [3.73, 7.07, 1.05], [5.02, 9.05, 1.87], [8.75, 1.21, 8.74], [6.74, 1.6, 0.18], [8.56, 7.89, 2.61], [7.76, 4.22, 6.15], [4.08, 2.32, 3.65], [6.29, 6.36, 5.93], [10.33, 10.45, 8.19], [8.06, 5.75, 4.07], [8.84, 10.51, 10.24], [5.18, 8.61, 10.57], [4.95, 2.41, 6.01], [9.54, 8.49, 0.29], [2.43, 0.5, 2.29], [4.33, 1.93, 1.21], [8.85, 0.5, 3.45], [10.52, 2.43, 3.47], [10.75, 6.57, 1.69], [1.2, 2.52, 5.25], [0.81, 0.13, 4.21], [3.24, 1.85, 7.8], [6.7, 1.84, 4.06], [6.09, 6.12, 10.79], [8.94, 2.19, 1.4], [5.26, 0.02, 7.09]], "Si": [[6.56, 10.47, 6.72], [0.09, 10.25, 7.06], [6.15, 7.48, 9.9], [1.88, 5.54, 9.17], [8.3, 9.19, 10.94], [1.13, 7.57, 6.88], [8.79, 7.18, 4.0], [5.53, 9.64, 0.42], [6.8, 5.69, 0.85], [2.96, 5.87, 0.39], [1.07, 4.23, 1.98], [9.33, 2.6, 9.28], [5.4, 2.71, 4.47], [5.17, 1.34, 11.35], [7.92, 0.97, 4.68], [1.0, 11.09, 2.62], [3.22, 1.9, 2.34], [4.13, 1.13, 6.73], [7.77, 2.81, 0.47], [0.51, 3.36, 10.58], [4.72, 7.49, 2.24], [1.51, 0.86, 5.43], [9.08, 3.34, 6.37], [11.35, 3.35, 4.46], [8.91, 10.99, 8.72], [10.12, 8.13, 5.69], [6.96, 5.15, 5.11], [9.4, 7.24, 1.31], [3.41, 3.36, 10.17], [3.3, 6.79, 5.09], [5.58, 7.49, 6.82], [9.84, 1.35, 2.48]]}}, "density": {"method": "The volume that VASP's r²SCAN+rVV10 gave after the learned potential's quench.", "known_error": "It was 4% from the measured density (root mean square) in 45 oxide glasses and dense films.", "g_per_cm3": 2.31}, "thermal_conductivity": {"method": "Calculated by the harmonic theory of Allen and Feldman, in r²SCAN+rVV10 without spin, by our plane-wave PAW DFT code. That relaxed the cell's atoms again at its volume, to 0.003 eV/Å, and found its force constants by perturbation theory, at 500 eV and Γ. They were interpolated to 4×4×4 wavevectors, with the long-ranged forces of the Born charges. A mode's diffusivity sums its couplings to the others by the heat flux, and we gave that sum's delta function a Gaussian's standard deviation of 1.5 meV, which is four spacings of the lower half of the modes. The modes have Bose–Einstein statistics, and the structure is frozen at every temperature. Anharmonicity, the long free paths of sound waves, any electrons' heat and a film's interfaces are left out.", "known_error": "It usually reads low, and it failed its check on films. For about 55 bulk oxide glasses at room temperature, it gave a median 0.8 of the measured value, and 0.65 to 1.1 for eight in ten. About a quarter of those were measured as diffusivities, which we multiplied by our own heat capacities. For 19 oxide and nitride films the median was 0.8 too, but that range was 0.5 to 1.6, and it predicted the changes between one laboratory's films no better than assuming none. In–Zn and In–Ga–Zn oxides read 0.45 to 0.75, and no oxide of Hf or Zr could be checked. Other temperatures are nearly unchecked, and the cold values can be much lower still, as Si₃N₄'s was at 100 K.", "at_300_k_w_per_m_k": 0.894, "along_x_y_and_z_at_300_k_w_per_m_k": [0.909, 0.849, 0.924], "by_temperature_w_per_m_k": {"100 K": 0.448, "150 K": 0.62, "200 K": 0.74, "250 K": 0.828, "300 K": 0.894, "400 K": 0.986, "500 K": 1.04, "600 K": 1.08}}, "dielectric_response": {"method": "Perturbation theory in r²SCAN+rVV10 by our DFT code, on a shifted 2×2×2 mesh, with the ions' part from the harmonic modes at Γ. One soft mode can dominate that part in a cell.", "known_error": "These weren't themselves checked against measurements. In 356 oxide cells both constants were a median 2% above those of a method in VASP, whose static constant erred by about 25% against measured oxides. That one was 1.6 to 1.8 times too high for five of nine films with much La or Zr, and only 0.4 to 0.6 of the four highest measured constants, those of Nb₂O₅, SrTa₂O₆, LaLuO₃ and a bismuth borate.", "electronic_dielectric_constant": 2.21, "static_dielectric_constant": 4.33, "mean_born_charges_e": {"Ca": 2.32, "O": -1.61, "Si": 3.18}}, "run_times": ["r²SCAN+rVV10 relaxation, perturbation theory with a field and Allen–Feldman sums in our DFT code (100 atoms): 381 s on 16 vCPUs (AMD EPYC)."]}